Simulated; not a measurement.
{"formula": "Ba2Ag3AuGa4", "space_group": "P-4m2", "property": "Mössbauer parameters", "of": {"nucleus": "197Au"}, "method": {"name": "r²SCAN", "program": "dft", "known_error": "Those of linear gold(I) were 11 to 38% too small, and those of square-planar gold(III) up to 1.9 mm/s off, most of all where the measured one is near zero."}, "notes": ["Spin–orbit coupling is left out, which can move the gradients at and beside Au. In our tests it moved some heavy elements' by next to nothing, and Bi's in Bi₂Se₃ by over half.", "The line was fitted to shifts from −1.47 to +2.45 mm/s, so one outside that range may be further off."], "structure": {"cell": {"a": 4.659, "c": 10.762}, "sites": [["Ba", "2g", 0, 0.5, 0.2516], ["Ag", "1a", 0, 0, 0], ["Ag", "2g", 0, 0.5, 0.6282], ["Au", "1b", 0.5, 0.5, 0], ["Ga", "1c", 0.5, 0.5, 0.5], ["Ga", "1d", 0, 0, 0.5], ["Ga", "2g", 0, 0.5, 0.8829]], "relaxed_in": "r²SCAN", "starting_structure": "a calculated one from the Alexandria database"}, "values": {"sites": {"Au": {"isomer_shift_mm_per_s": null, "quadrupole_splitting_mm_per_s": 1.48, "Vzz_1e21_V_per_m2": 13.9, "asymmetry": 0, "Vzz_axis": "along c"}}}, "ground_state": {"method": "r²SCAN", "program": "dft", "energy_above_hull_meV_per_atom": 67, "magnetic_order": "none"}, "notes_on_the_results": {"notes": ["The parameters are for atoms at rest. Velocities are for the γ ray of 77.3 keV. The splitting has the sign of eQVzz, for the ground level's tabulated quadrupole moment Q of +547 mb (Stone, IAEA, INDC(NDS)-0833, 2021).", "At Au the isomer shift comes out as +4.13 mm/s.", "By Löwdin's projections in the DFT code, Au's d orbitals hold 9.60 electrons, and dxy + dx²−y² − (dxz + dyz)/2 − dz² is −0.02, with z along the axis of Vzz. These counts move charge from anions to cations, so they compare only between sites with like neighbours, and to about 0.03 electron. A positive imbalance makes Vzz more positive, but uneven p orbitals, which aren't counted, often outweigh it.", "The isomer shift is against a source in Pt, from the density at the nucleus by a straight line that is fitted to the measured shifts of 12 sites. It misses those by nearly a fifth of their range, so the shift isn't given as a value."]}, "run_times": {"this_property": ["r²SCAN single point with electric field gradients (10 atoms, 1,620 k-points): 3.3 min on 4 vCPUs (Intel Xeon).", "r²SCAN single point with electric field gradients on a coarser k-mesh as a check (10 atoms, 784 k-points): 40 s on 4 vCPUs (Intel Xeon).", "r²SCAN single point (10 atoms, 384 k-points): 36 s on 4 vCPUs (AMD EPYC).", "Together these used 18 vCPU-minutes."]}}